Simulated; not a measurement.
{"material": "amorphous Ba₂Ta₂O₇ on GaN", "family": "amorphous insulators on GaN and silicon carbide", "design": {"channel": "GaN", "host": "Ba", "guest": "Ta", "share": 0.5, "nitrogen": 0}, "what": "one periodic stack of amorphous Ba₂Ta₂O₇ and GaN(0001), with two interfaces", "formula": "Ba18Ga120Ta18H18N120O72", "method": "Quenched from the melt with the learned potential PET-MAD, and partly relaxed in r²SCAN with the channel's inner planes held. The barriers use this stack's line-up, HSE06 edges for the channel, and dielectric-dependent PBE0 edges for the vibrating glass. The channel is two mirrored halves, whose backs are capped with hydrogen and face each other across a gap.", "check_against_measurements": {"summary": "Barriers for holes were compared with 18 photoemission values from three groups, mostly of simple oxides on GaN. A change of insulator within one group's values was 0.63 eV off, against 1.03 eV for predicting no change, but among the metal oxides alone it was hardly better than predicting no change. Barriers for electrons failed the same check (1.6 eV off, no better than no change), and oxynitrides, the interface's own dipole and the other properties are unchecked.", "properties": {"barrier for holes": {"bar": "missed, with an error in a change of 0.63 eV, where 0.5 was allowed and predicting no change gives 1.03", "least_change_taken_as_resolved": "0.65 eV"}}, "failed": {"barrier for electrons": "an error in a change of 1.63 eV, against a bar of 0.50 and 1.60 for predicting no change"}}, "known_limit": "Against 12 measured cases on GaN and SiC, ten of this method's conduction edges were within about 0.8 eV, as often high as low. MgO's was about 3 eV too low, and that of an oxide of Al and Ti 1.5 eV too high. So a change in the barrier for electrons between insulators was no better than predicting none.", "caveats": ["By our own rule, a cell is partly crystallised if its cations' strongest Bragg peak is over half a perfect crystal's. Glassy ones have 0.15 to 0.4 of it, and some lie between.", "The hybrid's gaps of these glasses can miss those of real films by about 2 eV either way. Silica's is 9.9 eV against a measured 8.9 (Afanas'ev and Stesmans, 2000), and MgO's barriers on GaN are 2.3 eV for holes and 0.1 for electrons, against a measured 1.2 and 2.8 (Supardan and colleagues, 2019)."], "against_photoemission": "This very pair wasn't compared. In the check's Ta₂O₅ on GaN, the insulator's conduction edge over the channel's valence edge is 0.78 eV above one group's measured value, and the barrier for holes is 0.44 eV above one group's measured value. This design may miss by another amount.", "quench_ps": 13.8, "partly_crystallised": false, "strongest_bragg_peak_of_the_cations": 0.218, "barriers_ev": {"electrons": 2.032, "holes": 1.033}, "r2scan_gap_at_one_k_point_ev": 2.319, "largest_force_left_ev_angstrom": 0.693, "structure_from_learned_potential": {"lattice_angstrom": [[9.567, 5.524, 0.0], [-9.567, 5.524, 0.0], [0.0, 0.0, 49.299]], "sites_fractional": [["Ga", 0.001, 0.5016, 0.5673], ["Ga", 0.1656, 0.8354, 0.5686], ["Ga", 0.9961, 0.0008, 0.5697], ["Ga", 0.1595, 0.3327, 0.5713], ["Ga", 0.3349, 0.6673, 0.5702], ["Ga", 0.333, 0.17, 0.5676], ["Ga", 0.5049, 0.5003, 0.5698], ["Ga", 0.6652, 0.8362, 0.5692], ["Ga", 0.4988, 0.0006, 0.569], ["Ga", 0.6618, 0.3271, 0.5663], ["Ga", 0.8354, 0.6678, 0.5703], ["Ga", 0.8328, 0.1681, 0.568], ["N", 0.17, 0.6709, 0.5563], ["N", 0.3325, 0.001, 0.5557], ["N", 0.1632, 0.1678, 0.5571], ["N", 0.3332, 0.4977, 0.5581], ["N", 0.4989, 0.8344, 0.5561], ["N", 0.4982, 0.3339, 0.5547], ["N", 0.6694, 0.6708, 0.5571], ["N", 0.831, 0.0003, 0.5555], ["N", 0.6645, 0.1626, 0.5552], ["N", 0.8312, 0.4997, 0.5559], ["N", 0.9985, 0.8344, 0.5568], ["N", 0.9986, 0.3336, 0.555], ["Ga", 0.168, 0.6677, 0.5166], ["Ga", 0.3335, 0.0, 0.5163], ["Ga", 0.1657, 0.1671, 0.517], ["Ga", 0.3331, 0.4992, 0.5176], ["Ga", 0.4999, 0.8335, 0.5166], ["Ga", 0.4994, 0.3337, 0.5158], ["Ga", 0.6672, 0.6674, 0.517], ["Ga", 0.8329, 0.9998, 0.5164], ["Ga", 0.6664, 0.1655, 0.5159], ["Ga", 0.8333, 0.5005, 0.5163], ["Ga", 0.9995, 0.8335, 0.5168], ["Ga", 0.0002, 0.333, 0.5161], ["N", 0.0, 0.5, 0.5035], ["N", 0.1667, 0.8333, 0.5035], ["N", 0.0, 0.0, 0.5035], ["N", 0.1667, 0.3333, 0.5035], ["N", 0.3333, 0.6667, 0.5035], ["N", 0.3333, 0.1667, 0.5035], ["N", 0.5, 0.5, 0.5035], ["N", 0.6667, 0.8333, 0.5035], ["N", 0.5, 0.0, 0.5035], ["N", 0.6667, 0.3333, 0.5035], ["N", 0.8333, 0.6667, 0.5035], ["N", 0.8333, 0.1667, 0.5035], ["Ga", 0.0, 0.5, 0.4638], ["Ga", 0.1667, 0.8333, 0.4638], ["Ga", 0.0, 0.0, 0.4638], ["Ga", 0.1667, 0.3333, 0.4638], ["Ga", 0.3333, 0.6667, 0.4638], ["Ga", 0.3333, 0.1667, 0.4638], ["Ga", 0.5, 0.5, 0.4638], ["Ga", 0.6667, 0.8333, 0.4638], ["Ga", 0.5, 0.0, 0.4638], ["Ga", 0.6667, 0.3333, 0.4638], ["Ga", 0.8333, 0.6667, 0.4638], ["Ga", 0.8333, 0.1667, 0.4638], ["N", 0.1667, 0.6667, 0.4508], ["N", 0.3333, 1.0, 0.4508], ["N", 0.1667, 0.1667, 0.4508], ["N", 0.3333, 0.5, 0.4508], ["N", 0.5, 0.8333, 0.4508], ["N", 0.5, 0.3333, 0.4508], ["N", 0.6667, 0.6667, 0.4508], ["N", 0.8333, 1.0, 0.4508], ["N", 0.6667, 0.1667, 0.4508], ["N", 0.8333, 0.5, 0.4508], ["N", 0.0, 0.8333, 0.4508], ["N", 1.0, 0.3333, 0.4508], ["Ga", 0.1667, 0.6667, 0.4111], ["Ga", 0.3333, 1.0, 0.4111], ["Ga", 0.1667, 0.1667, 0.4111], ["Ga", 0.3333, 0.5, 0.4111], ["Ga", 0.5, 0.8333, 0.4111], ["Ga", 0.5, 0.3333, 0.4111], ["Ga", 0.6667, 0.6667, 0.4111], ["Ga", 0.8333, 1.0, 0.4111], ["Ga", 0.6667, 0.1667, 0.4111], ["Ga", 0.8333, 0.5, 0.4111], ["Ga", 0.0, 0.8333, 0.4111], ["Ga", 1.0, 0.3333, 0.4111], ["N", 0.0, 0.5, 0.3981], ["N", 0.1667, 0.8333, 0.3981], ["N", 0.0, 0.0, 0.3981], ["N", 0.1667, 0.3333, 0.3981], ["N", 0.3333, 0.6667, 0.3981], ["N", 0.3333, 0.1667, 0.3981], ["N", 0.5, 0.5, 0.3981], ["N", 0.6667, 0.8333, 0.3981], ["N", 0.5, 0.0, 0.3981], ["N", 0.6667, 0.3333, 0.3981], ["N", 0.8333, 0.6667, 0.3981], ["N", 0.8333, 0.1667, 0.3981], ["Ga", 0.0, 0.5, 0.3584], ["Ga", 0.1667, 0.8333, 0.3584], ["Ga", 0.0, 0.0, 0.3584], ["Ga", 0.1667, 0.3333, 0.3584], ["Ga", 0.3333, 0.6667, 0.3584], ["Ga", 0.3333, 0.1667, 0.3584], ["Ga", 0.5, 0.5, 0.3584], ["Ga", 0.6667, 0.8333, 0.3584], ["Ga", 0.5, 0.0, 0.3584], ["Ga", 0.6667, 0.3333, 0.3584], ["Ga", 0.8333, 0.6667, 0.3584], ["Ga", 0.8333, 0.1667, 0.3584], ["N", 0.1667, 0.6667, 0.3454], ["N", 0.3333, 1.0, 0.3454], ["N", 0.1667, 0.1667, 0.3454], ["N", 0.3333, 0.5, 0.3454], ["N", 0.5, 0.8333, 0.3454], ["N", 0.5, 0.3333, 0.3454], ["N", 0.6667, 0.6667, 0.3454], ["N", 0.8333, 1.0, 0.3454], ["N", 0.6667, 0.1667, 0.3454], ["N", 0.8333, 0.5, 0.3454], ["N", 0.0, 0.8333, 0.3454], ["N", 1.0, 0.3333, 0.3454], ["H", 0.3333, 1.0, 0.3247], ["H", 0.1667, 0.1667, 0.3247], ["H", 0.3333, 0.5, 0.3247], ["H", 0.5, 0.8333, 0.3247], ["H", 0.6667, 0.6667, 0.3247], ["H", 0.6667, 0.1667, 0.3247], ["H", 0.8333, 0.5, 0.3247], ["H", 0.0, 0.8333, 0.3247], ["H", 1.0, 0.3333, 0.3247], ["Ga", 0.0001, 0.5012, 0.9992], ["Ga", 0.1622, 0.8329, 0.9996], ["Ga", 0.0007, 0.0016, 0.9995], ["Ga", 0.1688, 0.3336, 0.9958], ["Ga", 0.3353, 0.671, 0.9983], ["Ga", 0.3399, 0.1661, 0.9976], ["Ga", 0.4989, 0.5006, 0.0004], ["Ga", 0.67, 0.8326, 0.0015], ["Ga", 0.4986, 0.0003, 0.0073], ["Ga", 0.6663, 0.3402, 0.0004], ["Ga", 0.8328, 0.6688, 0.0013], ["Ga", 0.8337, 0.1672, 0.0], ["N", 0.1678, 0.6683, 0.0119], ["N", 0.3302, 0.9965, 0.0136], ["N", 0.1709, 0.1672, 0.0112], ["N", 0.3319, 0.5032, 0.0117], ["N", 0.5028, 0.8346, 0.0134], ["N", 0.4992, 0.3349, 0.0133], ["N", 0.6656, 0.6654, 0.0142], ["N", 0.8347, 0.0021, 0.0135], ["N", 0.6663, 0.1702, 0.0126], ["N", 0.8358, 0.5029, 0.0137], ["N", 0.9982, 0.8353, 0.0137], ["N", 0.0012, 0.3341, 0.0116], ["Ga", 0.1669, 0.6669, 0.0519], ["Ga", 0.3307, 0.9999, 0.0533], ["Ga", 0.1675, 0.1674, 0.0513], ["Ga", 0.3325, 0.4998, 0.0517], ["Ga", 0.5, 0.8312, 0.0535], ["Ga", 0.4995, 0.3335, 0.0525], ["Ga", 0.6665, 0.6658, 0.0532], ["Ga", 0.8343, 0.0003, 0.0528], ["Ga", 0.6688, 0.1692, 0.0533], ["Ga", 0.8343, 0.5009, 0.0528], ["Ga", 0.9995, 0.8339, 0.0528], ["Ga", 0.0015, 0.334, 0.0517], ["N", 0.0, 0.5, 0.0657], ["N", 0.1667, 0.8333, 0.0657], ["N", 0.0, 0.0, 0.0657], ["N", 0.1667, 0.3333, 0.0657], ["N", 0.3333, 0.6667, 0.0657], ["N", 0.3333, 0.1667, 0.0657], ["N", 0.5, 0.5, 0.0657], ["N", 0.6667, 0.8333, 0.0657], ["N", 0.5, 0.0, 0.0657], ["N", 0.6667, 0.3333, 0.0657], ["N", 0.8333, 0.6667, 0.0657], ["N", 0.8333, 0.1667, 0.0657], ["Ga", 0.0, 0.5, 0.1054], ["Ga", 0.1667, 0.8333, 0.1054], ["Ga", 0.0, 0.0, 0.1054], ["Ga", 0.1667, 0.3333, 0.1054], ["Ga", 0.3333, 0.6667, 0.1054], ["Ga", 0.3333, 0.1667, 0.1054], ["Ga", 0.5, 0.5, 0.1054], ["Ga", 0.6667, 0.8333, 0.1054], ["Ga", 0.5, 0.0, 0.1054], ["Ga", 0.6667, 0.3333, 0.1054], ["Ga", 0.8333, 0.6667, 0.1054], ["Ga", 0.8333, 0.1667, 0.1054], ["N", 0.1667, 0.6667, 0.1183], ["N", 0.3333, 1.0, 0.1183], ["N", 0.1667, 0.1667, 0.1183], ["N", 0.3333, 0.5, 0.1183], ["N", 0.5, 0.8333, 0.1183], ["N", 0.5, 0.3333, 0.1183], ["N", 0.6667, 0.6667, 0.1183], ["N", 0.8333, 1.0, 0.1183], ["N", 0.6667, 0.1667, 0.1183], ["N", 0.8333, 0.5, 0.1183], ["N", 0.0, 0.8333, 0.1183], ["N", 1.0, 0.3333, 0.1183], ["Ga", 0.1667, 0.6667, 0.158], ["Ga", 0.3333, 1.0, 0.158], ["Ga", 0.1667, 0.1667, 0.158], ["Ga", 0.3333, 0.5, 0.158], ["Ga", 0.5, 0.8333, 0.158], ["Ga", 0.5, 0.3333, 0.158], ["Ga", 0.6667, 0.6667, 0.158], ["Ga", 0.8333, 1.0, 0.158], ["Ga", 0.6667, 0.1667, 0.158], ["Ga", 0.8333, 0.5, 0.158], ["Ga", 0.0, 0.8333, 0.158], ["Ga", 1.0, 0.3333, 0.158], ["N", 0.0, 0.5, 0.171], ["N", 0.1667, 0.8333, 0.171], ["N", 0.0, 0.0, 0.171], ["N", 0.1667, 0.3333, 0.171], ["N", 0.3333, 0.6667, 0.171], ["N", 0.3333, 0.1667, 0.171], ["N", 0.5, 0.5, 0.171], ["N", 0.6667, 0.8333, 0.171], ["N", 0.5, 0.0, 0.171], ["N", 0.6667, 0.3333, 0.171], ["N", 0.8333, 0.6667, 0.171], ["N", 0.8333, 0.1667, 0.171], ["Ga", 0.0, 0.5, 0.2107], ["Ga", 0.1667, 0.8333, 0.2107], ["Ga", 0.0, 0.0, 0.2107], ["Ga", 0.1667, 0.3333, 0.2107], ["Ga", 0.3333, 0.6667, 0.2107], ["Ga", 0.3333, 0.1667, 0.2107], ["Ga", 0.5, 0.5, 0.2107], ["Ga", 0.6667, 0.8333, 0.2107], ["Ga", 0.5, 0.0, 0.2107], ["Ga", 0.6667, 0.3333, 0.2107], ["Ga", 0.8333, 0.6667, 0.2107], ["Ga", 0.8333, 0.1667, 0.2107], ["N", 0.1667, 0.6667, 0.2237], ["N", 0.3333, 1.0, 0.2237], ["N", 0.1667, 0.1667, 0.2237], ["N", 0.3333, 0.5, 0.2237], ["N", 0.5, 0.8333, 0.2237], ["N", 0.5, 0.3333, 0.2237], ["N", 0.6667, 0.6667, 0.2237], ["N", 0.8333, 1.0, 0.2237], ["N", 0.6667, 0.1667, 0.2237], ["N", 0.8333, 0.5, 0.2237], ["N", 0.0, 0.8333, 0.2237], ["N", 1.0, 0.3333, 0.2237], ["H", 0.3333, 1.0, 0.2444], ["H", 0.1667, 0.1667, 0.2444], ["H", 0.3333, 0.5, 0.2444], ["H", 0.5, 0.8333, 0.2444], ["H", 0.6667, 0.6667, 0.2444], ["H", 0.6667, 0.1667, 0.2444], ["H", 0.8333, 0.5, 0.2444], ["H", 0.0, 0.8333, 0.2444], ["H", 1.0, 0.3333, 0.2444], ["Ba", 0.7873, 0.5103, 0.8708], ["O", 0.5234, 0.958, 0.7492], ["O", 0.5225, 0.7038, 0.8511], ["O", 0.8425, 0.6439, 0.6082], ["O", 0.078, 0.3297, 0.8251], ["Ba", 0.6125, 0.2009, 0.6654], ["O", 0.5024, 0.2256, 0.8858], ["O", 0.6972, 0.3709, 0.9639], ["O", 0.2472, 0.6502, 0.8194], ["Ta", 0.8259, 0.0107, 0.6283], ["O", 0.8242, 0.8315, 0.922], ["O", 0.9875, 0.1281, 0.7098], ["O", 0.7516, 0.2662, 0.7571], ["O", 0.1329, 0.8504, 0.9638], ["Ta", 0.829, 0.0564, 0.6895], ["O", 0.9881, 0.512, 0.9617], ["O", 0.1183, 0.9741, 0.8022], ["O", 0.3629, 0.7256, 0.9622], ["O", 0.11, 0.4631, 0.6552], ["O", 0.8644, 0.9785, 0.8248], ["O", 0.8247, 0.7399, 0.7915], ["O", 0.4839, 0.6989, 0.6592], ["O", 0.6611, 0.8654, 0.6071], ["Ba", 0.5835, 0.1522, 0.9304], ["O", 0.3542, 0.0077, 0.8401], ["O", 0.1766, 0.3336, 0.9595], ["O", 0.2708, 0.6386, 0.9062], ["O", 0.3924, 0.9121, 0.9139], ["Ta", 0.0166, 0.7299, 0.7303], ["Ba", 0.6975, 0.6814, 0.6877], ["Ta", 0.0712, 0.489, 0.8312], ["Ta", 0.0126, 0.8542, 0.9375], ["O", 0.6801, 0.8187, 0.9645], ["Ba", 0.0652, 0.3974, 0.9208], ["O", 0.4497, 0.5419, 0.7995], ["Ta", 0.9415, 0.8659, 0.8173], ["O", 0.8101, 0.1372, 0.9631], ["O", 0.0229, 0.5037, 0.6036], ["Ba", 0.2266, 0.1119, 0.7097], ["O", 0.4953, 0.1562, 0.7126], ["Ba", 0.6946, 0.828, 0.7584], ["O", 0.838, 0.1719, 0.6056], ["Ba", 0.0606, 0.6731, 0.6464], ["O", 0.9736, 0.6833, 0.9187], ["O", 0.9545, 0.9938, 0.6062], ["Ba", 0.3028, 0.2477, 0.929], ["O", 0.6875, 0.898, 0.7072], ["Ba", 0.7278, 0.4765, 0.7841], ["O", 0.2835, 0.3083, 0.7509], ["Ba", 0.1894, 0.812, 0.8806], ["Ta", 0.5181, 0.1628, 0.8519], ["O", 0.6254, 0.459, 0.6565], ["O", 0.5396, 0.8465, 0.7999], ["O", 0.6504, 0.987, 0.6498], ["O", 0.9391, 0.768, 0.8484], ["Ba", 0.3015, 0.8962, 0.7891], ["Ta", 0.3218, 0.008, 0.6239], ["Ta", 0.8384, 0.5081, 0.9411], ["Ta", 0.3669, 0.4653, 0.7288], ["O", 0.3905, 0.1606, 0.9632], ["O", 0.8919, 0.7943, 0.7268], ["Ba", 0.3424, 0.4307, 0.6423], ["Ta", 0.8167, 0.0029, 0.9397], ["O", 0.6638, 0.122, 0.8517], ["O", 0.336, 0.1614, 0.605], ["O", 0.128, 0.3307, 0.6083], ["O", 0.9051, 0.4499, 0.8152], ["O", 0.8291, 0.6713, 0.963], ["O", 0.825, 0.3877, 0.9138], ["Ta", 0.6988, 0.4707, 0.6224], ["O", 0.0398, 0.5159, 0.8664], ["O", 0.8502, 0.927, 0.6605], ["O", 0.3552, 0.3869, 0.6953], ["O", 0.2025, 0.8749, 0.7343], ["O", 0.9666, 0.5911, 0.7558], ["O", 0.3048, 0.067, 0.6577], ["O", 0.9168, 0.1793, 0.653], ["Ta", 0.6503, 0.657, 0.9397], ["O", 0.4773, 0.995, 0.6072], ["Ta", 0.4864, 0.8212, 0.6336], ["O", 0.5495, 0.4955, 0.6058], ["Ba", 0.3969, 0.815, 0.7052], ["O", 0.6384, 0.9419, 0.9226], ["O", 0.349, 0.856, 0.6497], ["Ta", 0.4181, 0.7679, 0.926], ["O", 0.5681, 0.3136, 0.8284], ["O", 0.6399, 0.3048, 0.6033], ["O", 0.8378, 0.4098, 0.6405], ["O", 0.3713, 0.6859, 0.6069], ["Ba", 0.7312, 0.9146, 0.8732], ["Ba", 0.9845, 0.3955, 0.7215], ["O", 0.1323, 0.9772, 0.9128], ["Ta", 0.567, 0.1418, 0.7458], ["O", 0.9201, 0.1141, 0.9116], ["Ba", 0.7997, 0.1615, 0.8083], ["O", 0.7726, 0.1848, 0.699], ["O", 0.5567, 0.5903, 0.7349], ["O", 0.2693, 0.5625, 0.7268], ["O", 0.5192, 0.521, 0.9633], ["O", 0.0091, 0.6373, 0.6984], ["O", 0.4587, 0.1625, 0.7722], ["Ba", 0.3045, 0.2586, 0.8011], ["O", 0.6894, 0.534, 0.9194], ["Ta", 0.4412, 0.6808, 0.8183], ["Ta", 0.9848, 0.3555, 0.629], ["O", 0.9739, 0.9874, 0.9615], ["O", 0.5302, 0.6757, 0.9157], ["O", 0.1652, 0.8603, 0.6068]]}, "structure_after_r2scan": {"lattice_angstrom": [[9.567, 5.524, 0.0], [-9.567, 5.524, 0.0], [0.0, 0.0, 49.299]], "sites_fractional": [["Ga", 0.0023, 0.4997, 0.5681], ["Ga", 0.1668, 0.8341, 0.5692], ["Ga", 0.9961, 0.9983, 0.57], ["Ga", 0.1606, 0.3299, 0.5713], ["Ga", 0.3353, 0.6641, 0.5699], ["Ga", 0.3336, 0.1673, 0.5679], ["Ga", 0.5059, 0.4975, 0.5701], ["Ga", 0.6657, 0.8336, 0.5692], ["Ga", 0.5002, 0.9979, 0.5686], ["Ga", 0.6628, 0.3247, 0.5664], ["Ga", 0.8358, 0.6648, 0.5708], ["Ga", 0.8335, 0.1658, 0.5684], ["N", 0.1703, 0.6691, 0.5566], ["N", 0.3334, 0.9989, 0.5558], ["N", 0.1637, 0.165, 0.5572], ["N", 0.3341, 0.4947, 0.558], ["N", 0.4996, 0.8316, 0.5559], ["N", 0.499, 0.3313, 0.5548], ["N", 0.6703, 0.6683, 0.5573], ["N", 0.8315, 0.9984, 0.5557], ["N", 0.666, 0.1607, 0.5552], ["N", 0.8327, 0.4977, 0.5562], ["N", 0.9991, 0.8321, 0.5572], ["N", 0.9994, 0.3318, 0.5554], ["Ga", 0.1679, 0.6676, 0.5168], ["Ga", 0.3335, 0.9998, 0.5164], ["Ga", 0.1658, 0.1668, 0.5171], ["Ga", 0.3332, 0.4987, 0.5176], ["Ga", 0.5, 0.8332, 0.5166], ["Ga", 0.4995, 0.3334, 0.5159], ["Ga", 0.6674, 0.6671, 0.5171], ["Ga", 0.833, 0.9998, 0.5165], ["Ga", 0.6667, 0.1653, 0.5159], ["Ga", 0.8336, 0.5003, 0.5165], ["Ga", 0.9996, 0.8332, 0.517], ["Ga", 0.0003, 0.3329, 0.5164], ["N", 0.0, 0.5, 0.5035], ["N", 0.1667, 0.8333, 0.5035], ["N", 0.0, 0.0, 0.5035], ["N", 0.1667, 0.3333, 0.5035], ["N", 0.3333, 0.6667, 0.5035], ["N", 0.3333, 0.1667, 0.5035], ["N", 0.5, 0.5, 0.5035], ["N", 0.6667, 0.8333, 0.5035], ["N", 0.5, 0.0, 0.5035], ["N", 0.6667, 0.3333, 0.5035], ["N", 0.8333, 0.6667, 0.5035], ["N", 0.8333, 0.1667, 0.5035], ["Ga", 0.0, 0.5, 0.4638], ["Ga", 0.1667, 0.8333, 0.4638], ["Ga", 0.0, 0.0, 0.4638], ["Ga", 0.1667, 0.3333, 0.4638], ["Ga", 0.3333, 0.6667, 0.4638], ["Ga", 0.3333, 0.1667, 0.4638], ["Ga", 0.5, 0.5, 0.4638], ["Ga", 0.6667, 0.8333, 0.4638], ["Ga", 0.5, 0.0, 0.4638], ["Ga", 0.6667, 0.3333, 0.4638], ["Ga", 0.8333, 0.6667, 0.4638], ["Ga", 0.8333, 0.1667, 0.4638], ["N", 0.1667, 0.6667, 0.4508], ["N", 0.3333, 1.0, 0.4508], ["N", 0.1667, 0.1667, 0.4508], ["N", 0.3333, 0.5, 0.4508], ["N", 0.5, 0.8333, 0.4508], ["N", 0.5, 0.3333, 0.4508], ["N", 0.6667, 0.6667, 0.4508], ["N", 0.8333, 1.0, 0.4508], ["N", 0.6667, 0.1667, 0.4508], ["N", 0.8333, 0.5, 0.4508], ["N", 0.0, 0.8333, 0.4508], ["N", 1.0, 0.3333, 0.4508], ["Ga", 0.1667, 0.6667, 0.4111], ["Ga", 0.3333, 1.0, 0.4111], ["Ga", 0.1667, 0.1667, 0.4111], ["Ga", 0.3333, 0.5, 0.4111], ["Ga", 0.5, 0.8333, 0.4111], ["Ga", 0.5, 0.3333, 0.4111], ["Ga", 0.6667, 0.6667, 0.4111], ["Ga", 0.8333, 1.0, 0.4111], ["Ga", 0.6667, 0.1667, 0.4111], ["Ga", 0.8333, 0.5, 0.4111], ["Ga", 0.0, 0.8333, 0.4111], ["Ga", 1.0, 0.3333, 0.4111], ["N", 0.0, 0.5, 0.3981], ["N", 0.1667, 0.8333, 0.3981], ["N", 0.0, 0.0, 0.3981], ["N", 0.1667, 0.3333, 0.3981], ["N", 0.3333, 0.6667, 0.3981], ["N", 0.3333, 0.1667, 0.3981], ["N", 0.5, 0.5, 0.3981], ["N", 0.6667, 0.8333, 0.3981], ["N", 0.5, 0.0, 0.3981], ["N", 0.6667, 0.3333, 0.3981], ["N", 0.8333, 0.6667, 0.3981], ["N", 0.8333, 0.1667, 0.3981], ["Ga", 0.0, 0.5, 0.3584], ["Ga", 0.1667, 0.8333, 0.3584], ["Ga", 0.0, 0.0, 0.3584], ["Ga", 0.1667, 0.3333, 0.3584], ["Ga", 0.3333, 0.6667, 0.3584], ["Ga", 0.3333, 0.1667, 0.3584], ["Ga", 0.5, 0.5, 0.3584], ["Ga", 0.6667, 0.8333, 0.3584], ["Ga", 0.5, 0.0, 0.3584], ["Ga", 0.6667, 0.3333, 0.3584], ["Ga", 0.8333, 0.6667, 0.3584], ["Ga", 0.8333, 0.1667, 0.3584], ["N", 0.1667, 0.6667, 0.3454], ["N", 0.3333, 1.0, 0.3454], ["N", 0.1667, 0.1667, 0.3454], ["N", 0.3333, 0.5, 0.3454], ["N", 0.5, 0.8333, 0.3454], ["N", 0.5, 0.3333, 0.3454], ["N", 0.6667, 0.6667, 0.3454], ["N", 0.8333, 1.0, 0.3454], ["N", 0.6667, 0.1667, 0.3454], ["N", 0.8333, 0.5, 0.3454], ["N", 0.0, 0.8333, 0.3454], ["N", 1.0, 0.3333, 0.3454], ["H", 0.3333, 1.0, 0.3247], ["H", 0.1667, 0.1667, 0.3247], ["H", 0.3333, 0.5, 0.3247], ["H", 0.5, 0.8333, 0.3247], ["H", 0.6667, 0.6667, 0.3247], ["H", 0.6667, 0.1667, 0.3247], ["H", 0.8333, 0.5, 0.3247], ["H", 0.0, 0.8333, 0.3247], ["H", 1.0, 0.3333, 0.3247], ["Ga", 0.0003, 0.5014, 0.9987], ["Ga", 0.162, 0.8334, 0.9998], ["Ga", 0.9995, 0.0012, 0.9998], ["Ga", 0.1684, 0.3337, 0.9958], ["Ga", 0.3344, 0.671, 0.9978], ["Ga", 0.3407, 0.1666, 0.9979], ["Ga", 0.4988, 0.5006, 0.0011], ["Ga", 0.6698, 0.8324, 0.0016], ["Ga", 0.4984, 0.0009, 0.0068], ["Ga", 0.6672, 0.341, 0.9999], ["Ga", 0.833, 0.6686, 0.0012], ["Ga", 0.8325, 0.1661, 0.9999], ["N", 0.1678, 0.6685, 0.0118], ["N", 0.3299, 0.9967, 0.0136], ["N", 0.1708, 0.1672, 0.0112], ["N", 0.3317, 0.5038, 0.0118], ["N", 0.5018, 0.8344, 0.0131], ["N", 0.5007, 0.3355, 0.0135], ["N", 0.6661, 0.6658, 0.0144], ["N", 0.8339, 0.002, 0.0137], ["N", 0.6665, 0.1708, 0.0126], ["N", 0.8365, 0.5033, 0.0135], ["N", 0.9978, 0.8353, 0.0138], ["N", 0.0003, 0.3336, 0.0113], ["Ga", 0.1667, 0.6667, 0.0518], ["Ga", 0.3307, 0.9998, 0.0533], ["Ga", 0.1675, 0.1675, 0.0513], ["Ga", 0.3321, 0.4999, 0.0516], ["Ga", 0.4998, 0.8313, 0.0532], ["Ga", 0.4998, 0.3335, 0.0526], ["Ga", 0.6668, 0.6659, 0.0532], ["Ga", 0.8342, 0.0004, 0.0528], ["Ga", 0.6686, 0.1692, 0.0531], ["Ga", 0.8345, 0.501, 0.0526], ["Ga", 0.9994, 0.8339, 0.0528], ["Ga", 0.0012, 0.3341, 0.0515], ["N", 0.0, 0.5, 0.0657], ["N", 0.1667, 0.8333, 0.0657], ["N", 0.0, 0.0, 0.0657], ["N", 0.1667, 0.3333, 0.0657], ["N", 0.3333, 0.6667, 0.0657], ["N", 0.3333, 0.1667, 0.0657], ["N", 0.5, 0.5, 0.0657], ["N", 0.6667, 0.8333, 0.0657], ["N", 0.5, 0.0, 0.0657], ["N", 0.6667, 0.3333, 0.0657], ["N", 0.8333, 0.6667, 0.0657], ["N", 0.8333, 0.1667, 0.0657], ["Ga", 0.0, 0.5, 0.1054], ["Ga", 0.1667, 0.8333, 0.1054], ["Ga", 0.0, 0.0, 0.1054], ["Ga", 0.1667, 0.3333, 0.1054], ["Ga", 0.3333, 0.6667, 0.1054], ["Ga", 0.3333, 0.1667, 0.1054], ["Ga", 0.5, 0.5, 0.1054], ["Ga", 0.6667, 0.8333, 0.1054], ["Ga", 0.5, 0.0, 0.1054], ["Ga", 0.6667, 0.3333, 0.1054], ["Ga", 0.8333, 0.6667, 0.1054], ["Ga", 0.8333, 0.1667, 0.1054], ["N", 0.1667, 0.6667, 0.1183], ["N", 0.3333, 1.0, 0.1183], ["N", 0.1667, 0.1667, 0.1183], ["N", 0.3333, 0.5, 0.1183], ["N", 0.5, 0.8333, 0.1183], ["N", 0.5, 0.3333, 0.1183], ["N", 0.6667, 0.6667, 0.1183], ["N", 0.8333, 1.0, 0.1183], ["N", 0.6667, 0.1667, 0.1183], ["N", 0.8333, 0.5, 0.1183], ["N", 0.0, 0.8333, 0.1183], ["N", 1.0, 0.3333, 0.1183], ["Ga", 0.1667, 0.6667, 0.158], ["Ga", 0.3333, 1.0, 0.158], ["Ga", 0.1667, 0.1667, 0.158], ["Ga", 0.3333, 0.5, 0.158], ["Ga", 0.5, 0.8333, 0.158], ["Ga", 0.5, 0.3333, 0.158], ["Ga", 0.6667, 0.6667, 0.158], ["Ga", 0.8333, 1.0, 0.158], ["Ga", 0.6667, 0.1667, 0.158], ["Ga", 0.8333, 0.5, 0.158], ["Ga", 0.0, 0.8333, 0.158], ["Ga", 1.0, 0.3333, 0.158], ["N", 0.0, 0.5, 0.171], ["N", 0.1667, 0.8333, 0.171], ["N", 0.0, 0.0, 0.171], ["N", 0.1667, 0.3333, 0.171], ["N", 0.3333, 0.6667, 0.171], ["N", 0.3333, 0.1667, 0.171], ["N", 0.5, 0.5, 0.171], ["N", 0.6667, 0.8333, 0.171], ["N", 0.5, 0.0, 0.171], ["N", 0.6667, 0.3333, 0.171], ["N", 0.8333, 0.6667, 0.171], ["N", 0.8333, 0.1667, 0.171], ["Ga", 0.0, 0.5, 0.2107], ["Ga", 0.1667, 0.8333, 0.2107], ["Ga", 0.0, 0.0, 0.2107], ["Ga", 0.1667, 0.3333, 0.2107], ["Ga", 0.3333, 0.6667, 0.2107], ["Ga", 0.3333, 0.1667, 0.2107], ["Ga", 0.5, 0.5, 0.2107], ["Ga", 0.6667, 0.8333, 0.2107], ["Ga", 0.5, 0.0, 0.2107], ["Ga", 0.6667, 0.3333, 0.2107], ["Ga", 0.8333, 0.6667, 0.2107], ["Ga", 0.8333, 0.1667, 0.2107], ["N", 0.1667, 0.6667, 0.2237], ["N", 0.3333, 1.0, 0.2237], ["N", 0.1667, 0.1667, 0.2237], ["N", 0.3333, 0.5, 0.2237], ["N", 0.5, 0.8333, 0.2237], ["N", 0.5, 0.3333, 0.2237], ["N", 0.6667, 0.6667, 0.2237], ["N", 0.8333, 1.0, 0.2237], ["N", 0.6667, 0.1667, 0.2237], ["N", 0.8333, 0.5, 0.2237], ["N", 0.0, 0.8333, 0.2237], ["N", 1.0, 0.3333, 0.2237], ["H", 0.3333, 1.0, 0.2444], ["H", 0.1667, 0.1667, 0.2444], ["H", 0.3333, 0.5, 0.2444], ["H", 0.5, 0.8333, 0.2444], ["H", 0.6667, 0.6667, 0.2444], ["H", 0.6667, 0.1667, 0.2444], ["H", 0.8333, 0.5, 0.2444], ["H", 0.0, 0.8333, 0.2444], ["H", 1.0, 0.3333, 0.2444], ["Ba", 0.7656, 0.5362, 0.8696], ["O", 0.5607, 0.9364, 0.7482], ["O", 0.6001, 0.6644, 0.8519], ["O", 0.8427, 0.6369, 0.6085], ["O", 0.0374, 0.322, 0.8495], ["Ba", 0.6303, 0.192, 0.6664], ["O", 0.5406, 0.2251, 0.8831], ["O", 0.7016, 0.3709, 0.9634], ["O", 0.2954, 0.6156, 0.8335], ["Ta", 0.8243, 0.0043, 0.6285], ["O", 0.8215, 0.8273, 0.9224], ["O", 0.0119, 0.1254, 0.7084], ["O", 0.8031, 0.2488, 0.7571], ["O", 0.134, 0.8527, 0.9642], ["Ta", 0.8452, 0.0412, 0.6907], ["O", 0.99, 0.5121, 0.9613], ["O", 0.1493, 0.9356, 0.8024], ["O", 0.3571, 0.7171, 0.9612], ["O", 0.1111, 0.4446, 0.6564], ["O", 0.9039, 0.9864, 0.8075], ["O", 0.8468, 0.7102, 0.7929], ["O", 0.4854, 0.6845, 0.6589], ["O", 0.6613, 0.8582, 0.6072], ["Ba", 0.5876, 0.1501, 0.9307], ["O", 0.3996, 0.0316, 0.8349], ["O", 0.1746, 0.3323, 0.9595], ["O", 0.2674, 0.6355, 0.904], ["O", 0.391, 0.9103, 0.9145], ["Ta", 0.0719, 0.7221, 0.7236], ["Ba", 0.7135, 0.6679, 0.6867], ["Ta", 0.0935, 0.4989, 0.8379], ["Ta", 0.0152, 0.8602, 0.9382], ["O", 0.6744, 0.8145, 0.9647], ["Ba", 0.0618, 0.3875, 0.9195], ["O", 0.445, 0.4676, 0.8076], ["Ta", 0.9665, 0.8613, 0.8141], ["O", 0.8004, 0.1295, 0.9631], ["O", 0.029, 0.5, 0.6044], ["Ba", 0.2517, 0.0976, 0.7088], ["O", 0.5232, 0.1515, 0.7148], ["Ba", 0.7172, 0.8178, 0.7616], ["O", 0.8383, 0.1674, 0.6063], ["Ba", 0.0694, 0.67, 0.6465], ["O", 0.9751, 0.6905, 0.9191], ["O", 0.9546, 0.9906, 0.6064], ["Ba", 0.3284, 0.2767, 0.931], ["O", 0.7233, 0.8782, 0.7095], ["Ba", 0.7715, 0.4574, 0.78], ["O", 0.3196, 0.281, 0.7512], ["Ba", 0.1915, 0.8356, 0.8807], ["Ta", 0.5685, 0.1588, 0.8507], ["O", 0.6248, 0.4441, 0.6566], ["O", 0.5428, 0.7724, 0.8004], ["O", 0.647, 0.9704, 0.6507], ["O", 0.9434, 0.8178, 0.8511], ["Ba", 0.3586, 0.8708, 0.7884], ["Ta", 0.3336, 0.0064, 0.6238], ["Ta", 0.8427, 0.5104, 0.9403], ["Ta", 0.4039, 0.4474, 0.7318], ["O", 0.3948, 0.1638, 0.9636], ["O", 0.9764, 0.7954, 0.7058], ["Ba", 0.3458, 0.412, 0.6431], ["Ta", 0.8094, 0.9962, 0.9395], ["O", 0.6832, 0.0795, 0.8511], ["O", 0.3375, 0.156, 0.6052], ["O", 0.1285, 0.3219, 0.6085], ["O", 0.9989, 0.4642, 0.8057], ["O", 0.8273, 0.6698, 0.9633], ["O", 0.8319, 0.3933, 0.9127], ["Ta", 0.7006, 0.4621, 0.6226], ["O", 0.0232, 0.583, 0.8598], ["O", 0.8558, 0.9213, 0.6601], ["O", 0.3794, 0.3817, 0.6969], ["O", 0.2351, 0.8611, 0.7399], ["O", 0.9587, 0.5621, 0.7433], ["O", 0.337, 0.0764, 0.658], ["O", 0.9069, 0.1715, 0.6545], ["Ta", 0.6473, 0.6529, 0.9406], ["O", 0.4835, 0.9906, 0.6067], ["Ta", 0.4859, 0.8073, 0.6334], ["O", 0.5511, 0.4872, 0.606], ["Ba", 0.4154, 0.786, 0.7046], ["O", 0.6347, 0.931, 0.9213], ["O", 0.3515, 0.8465, 0.649], ["Ta", 0.4128, 0.7613, 0.925], ["O", 0.658, 0.3148, 0.828], ["O", 0.6444, 0.2978, 0.6033], ["O", 0.8434, 0.4075, 0.6413], ["O", 0.3706, 0.6754, 0.6065], ["Ba", 0.7782, 0.9202, 0.872], ["Ba", 0.0283, 0.3817, 0.7191], ["O", 0.1356, 0.9903, 0.9144], ["Ta", 0.6237, 0.1254, 0.7424], ["O", 0.9177, 0.1096, 0.9121], ["Ba", 0.8491, 0.1861, 0.8092], ["O", 0.7659, 0.1477, 0.7048], ["O", 0.596, 0.5687, 0.7375], ["O", 0.3092, 0.5469, 0.7334], ["O", 0.5166, 0.5148, 0.9641], ["O", 0.1385, 0.6518, 0.6972], ["O", 0.5281, 0.1455, 0.7723], ["Ba", 0.3553, 0.2041, 0.7986], ["O", 0.6835, 0.5281, 0.9201], ["Ta", 0.473, 0.626, 0.8245], ["Ta", 0.9885, 0.3487, 0.6292], ["O", 0.9658, 0.9829, 0.9623], ["O", 0.5208, 0.6609, 0.9167], ["O", 0.1721, 0.8583, 0.6076]]}, "definitions": "The barrier for holes is the channel's valence edge less the insulator's, and that for electrons is the insulator's conduction edge less the channel's. By our own rule, the glass's valence edge passes over one filled level for every 20 anions, which in oxides usually puts it 0.2 to 0.7 eV under the highest, and with nitrogen can put it further. Its conduction edge passes over up to as many empty levels that are spread over fewer than ten atoms.", "run_times": ["r²SCAN and HSE06 on the channel's crystal (4 atoms): 11 s on 16 vCPUs (Intel Xeon).", "melt, quench and vibrations of the glass with PET-MAD, 6 runs (99 atoms): 1,516 to 2,154 s each on 4 vCPUs (AMD EPYC).", "r²SCAN relaxation of the glass in the DFT code, 6 runs (99 atoms): 281 to 821 s each on 16 vCPUs (AMD EPYC, Intel Xeon).", "levels of the glass in the DFT code, once with HSE06 and twice with dielectric-dependent PBE0, 6 runs (99 atoms): 267 to 786 s each on 16 vCPUs (AMD EPYC, Intel Xeon).", "melt and quench of the insulator on the channel with PET-MAD, 10 runs (276 atoms): 666 to 1,344 s each on 16 vCPUs (AMD EPYC, Intel Xeon).", "r²SCAN relaxation of the stack in the DFT code, 10 runs (366 atoms): 600 to 1,036 s each on 16 vCPUs (AMD EPYC, Intel Xeon)."]}